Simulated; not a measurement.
{"formula": "SnS2", "space_group": "R-3m", "property": "band gap under pressure", "method": {"name": "r²SCAN+rVV10, from cells of slightly less and more volume with the shape and atoms relaxed, at 0 K", "program": "dft", "known_error": "In our tests of r²SCAN on nine mostly stiff crystals without moments, the gap's dE/d ln V was on average 1.0 eV from the measured one and its dE/dP 7 meV per GPa, though a soft crystal's error per GPa can be many times that."}, "notes": ["Its molecules, chains or layers are only weakly bound to one another, so the modulus, and any slope per GPa, is rough.", "The slopes leave out spin–orbit coupling, which can change them.", "The remaining notes are on the crystal's structure and ground state.", "A crystal with this formula and space group has been made, but this one began from another, predicted structure, and needn't have the same arrangement of atoms.", "The gap in r²SCAN+rVV10 is typically 20 to 30% too narrow, by our tests."], "structure": {"cell": {"a": 3.661, "c": 18.062}, "sites": [["Sn", "3a", 0, 0, 0], ["S", "6c", 0, 0, 0.2524]], "relaxed_in": "r²SCAN+rVV10", "starting_structure": "a calculated one from the Open Quantum Materials Database"}, "values": {"gap_slope_with_pressure_meV_per_GPa": -165, "gap_slope_with_log_volume_eV": 4.12, "least_direct_gap_slope_with_log_volume_eV": 3.89, "hydrostatic_bulk_modulus_GPa": 25.0}, "measured": ["Measured on SnS2 (P-3m1): bulk modulus 27.9 GPa.", "Measured on SnS2 (berndtite, P-3m1): bulk modulus 29 GPa (single crystal, isothermal, linear P-V fit to 5 GPa, static compression)."], "ground_state": {"method": "r²SCAN+rVV10", "program": "dft", "energy_above_hull_meV_per_atom": 0, "band_gap_eV": 1.37, "band_gap_with_spin_orbit_eV": 1.37, "magnetic_order": "none"}, "notes_on_the_results": {"notes": ["With 2% less and more volume (steps of 0.02 in ln V), and the shape and atoms relaxed, the pressure changes by +0.56 and −0.44 GPa, which is a bulk modulus of 25.0 GPa. Each 1% of volume changes a by 0.09% and c by 0.82%.", "The r²SCAN+rVV10 gap changes by −85 meV when squeezed and by +80 meV when stretched, so dE/d ln V is 4.12 eV and dE/dP is −164.8 meV per GPa.", "The least direct gap changes by −80 meV when squeezed and by +76 meV when stretched, so its dE/d ln V is 3.89 eV and its dE/dP is −155.4 meV per GPa."]}, "run_times": {"this_property": ["r²SCAN+rVV10 relaxation in a fixed cell, 5 runs (3 atoms, 500 k-points): from 5 s (1 step) to 7 s (2 steps) on 4 vCPUs, summing to 32 s.", "r²SCAN+rVV10 single point with band energies, 3 runs (3 atoms, bands at 37 k-points): from 5 s (196 k-points) to 5 s (108 k-points) on 4 vCPUs, summing to 15 s.", "Together these used 3.1 vCPU-minutes."]}}